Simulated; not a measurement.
{"formula": "Ba2CuZnO2Se2", "space_group": "P3m1", "property": "phonon spectrum", "method": {"name": "harmonic phonons by finite displacements in r²SCAN", "program": "The DFT code for the forces and phonopy 4.13 for the interpolation, with our own scripts for the force constants and sums", "known_error": "In our tests on crystals that r²SCAN makes magnetic metals, the highest optical frequency at Γ, without any longitudinal shift, was typically 4% from the measured one and at worst 19% (12 crystals), but it gave a stable ferromagnet (hcp Co) a large imaginary mode in two programs."}, "notes": ["The force constants are from frozen waves at 4 distinct wavevectors, on a superlattice that is at least 8 Å across. The softest waves were calculated again with more k-points.", "The electrons are smeared by 0.15 eV, which weakens any anomaly that comes from the Fermi surface.", "On a superlattice under 10 Å across the displacements may be off by 5% or more, since it has few of the long waves on which they rest.", "The sums over the modes are given whether or not the crystal survives to each temperature, and leave out anharmonicity, thermal expansion, the electrons' part and the spins' part.", "The k-points can move a metal's low modes far: in our tests a denser mesh raised one by half in one metal, and made a large imaginary one real in another.", "The spectrum is that of this magnetic state, and weak moments that the real metal lacks could hide an instability.", "An instability that the Fermi surface causes between the calculated wavevectors could be missed, as could a weak one to a uniform strain.", "The Debye temperature is that of a Debye spectrum with the same mean frequency, and can lie far from the usual one, which rests on the sound waves.", "The dispersion's lines are in the reciprocal axes of the conventional cell, and run from Γ up to the wave that doubles the primitive cell. A point with * is interpolated, which is least sure for the lowest branches, and can make a real mode imaginary. On a superlattice under 10 Å across, a low mode with * can be off by half or more, as one was in our test of HfVGe.", "The remaining notes are on the crystal's structure and ground state.", "r²SCAN binds monovalent Cu in oxides too weakly against divalent Cu and the metal, by about 0.1 eV for each Cu atom in our test against measurement. So it makes Cu₂O unstable against CuO and Cu, though the real one is stable.", "r²SCAN can give a metal moments that are too large, or that the real one lacks, and can choose the wrong order."], "caution": "The crystal's structure or ground state is in some doubt; see the notes after the results.", "values": {"has_imaginary_modes": false, "highest_frequency_cm-1": 570, "optical_frequencies_at_gamma_cm-1": [46, 46, 57, 57, 76, 76, 84, 116, 128, 129, 129, 151, 151, 164, 190, 291, 291, 295, 295, 507, 569], "frequencies_at_zone_boundary_cm-1": {"A": [27, 27, 29, 29, 50, 52, 63, 63, 74, 74, 116, 129, 129, 142, 151, 151, 158, 190, 291, 291, 295, 295, 499, 570], "M": [48, 59, 61, 65, 79, 91, 94, 97, 105, 121, 130, 133, 145, 150, 152, 162, 167, 197, 274, 285, 340, 367, 429, 509], "L": [50, 55, 61, 66, 79, 92, 94, 97, 106, 120, 130, 133, 144, 150, 152, 164, 166, 197, 274, 285, 340, 367, 429, 509]}, "dispersion_cm-1": {"(ζ, 0, 0)": {"ζ = 0": [0, 0, 0, 46, 46, 57, 57, 76, 76, 84, 116, 128, 129, 129, 151, 151, 164, 190, 291, 291, 295, 295, 507, 569], "ζ = 1/8*": [17, 23, 47, 50, 58, 61, 64, 78, 81, 98, 116, 124, 129, 135, 151, 156, 162, 188, 289, 294, 300, 307, 498, 559], "ζ = 1/4*": [38, 41, 49, 61, 71, 77, 84, 87, 99, 117, 121, 126, 129, 141, 151, 158, 163, 188, 282, 290, 319, 333, 472, 536], "ζ = 3/8*": [47, 55, 55, 63, 77, 86, 91, 95, 107, 126, 130, 130, 140, 143, 150, 161, 166, 193, 276, 286, 335, 357, 442, 517], "ζ = 1/2": [48, 59, 61, 65, 79, 91, 94, 97, 105, 121, 130, 133, 145, 150, 152, 162, 167, 197, 274, 285, 340, 367, 429, 509]}, "(ζ, ζ, 0)": {"ζ = 0": [0, 0, 0, 46, 46, 57, 57, 76, 76, 84, 116, 128, 129, 129, 151, 151, 164, 190, 291, 291, 295, 295, 507, 569], "ζ = 1/6*": [44, 54, 58, 62, 76, 78, 89, 95, 99, 120, 122, 127, 132, 141, 153, 158, 162, 188, 284, 294, 323, 337, 461, 529], "ζ = 1/4*": [57, 58, 76, 82, 85, 87, 99, 101, 116, 119, 128, 135, 139, 141, 157, 159, 163, 191, 291, 307, 330, 348, 425, 508], "ζ = 1/3*": [56, 61, 85, 85, 90, 93, 102, 107, 119, 126, 131, 132, 143, 143, 151, 157, 168, 191, 312, 315, 331, 333, 410, 502], "ζ = 1/2": [48, 59, 61, 65, 79, 91, 94, 97, 105, 121, 130, 133, 145, 150, 152, 162, 167, 197, 274, 285, 340, 367, 429, 509]}, "(0, 0, ζ)": {"ζ = 0": [0, 0, 0, 46, 46, 57, 57, 76, 76, 84, 116, 128, 129, 129, 151, 151, 164, 190, 291, 291, 295, 295, 507, 569], "ζ = 1/8*": [7, 7, 13, 44, 44, 58, 58, 75, 75, 81, 116, 129, 129, 130, 151, 151, 163, 190, 291, 291, 295, 295, 506, 569], "ζ = 1/4*": [14, 14, 26, 39, 39, 60, 60, 73, 75, 75, 116, 129, 129, 134, 151, 151, 162, 190, 291, 291, 295, 295, 503, 569], "ζ = 3/8*": [21, 21, 34, 34, 39, 62, 62, 62, 74, 74, 116, 129, 129, 139, 151, 151, 159, 190, 291, 291, 295, 295, 500, 570], "ζ = 1/2": [27, 27, 29, 29, 50, 52, 63, 63, 74, 74, 116, 129, 129, 142, 151, 151, 158, 190, 291, 291, 295, 295, 499, 570]}}, "density_of_states": {"bin_width_cm-1": 40, "percent_of_modes": [2, 19, 19, 26, 9, 0, 1, 9, 6, 1, 2, 1, 3, 2, 0]}, "mean_frequency_cm-1": 175, "mean_frequency_by_element_cm-1": {"Ba": 98, "Cu": 124, "Zn": 145, "O": 344, "Se": 124}, "debye_temperature_of_the_mean_frequency_K": 336, "widest_gap_cm-1": 77, "branch_groups": [{"branches": 17, "range_cm-1": [0, 168], "kinetic_energy_percent": {"Se": 33, "Ba": 33, "Cu": 17, "Zn": 14}}, {"branches": 1, "range_cm-1": [187, 197], "kinetic_energy_percent": {"Zn": 50, "Se": 30, "Ba": 15}}, {"branches": 4, "range_cm-1": [274, 367], "kinetic_energy_percent": {"O": 94}}, {"branches": 2, "range_cm-1": [410, 570], "kinetic_energy_percent": {"O": 86}}], "zero_point_energy_meV_per_atom": 32.6, "vibrational_free_energy_meV_per_atom": {"50 K": 32, "100 K": 27, "200 K": 5, "298 K": -27, "600 K": -169, "1000 K": -415}, "vibrational_entropy_J_per_K_mol_atoms": {"50 K": 5.2, "100 K": 14.0, "200 K": 27.1, "298 K": 35.9, "600 K": 52.6, "1000 K": 65.2}, "isochoric_heat_capacity_J_per_K_mol_atoms": {"50 K": 9.1, "100 K": 16.1, "200 K": 21.2, "298 K": 23.0, "600 K": 24.4, "1000 K": 24.7}, "isochoric_specific_heat_at_298_K_J_per_g_K": 0.31, "mean_on_site_force_constant_N_per_m": {"Ba": 101, "Cu": 84, "Zn": 114, "O": 123, "Se": 79}, "rms_displacement_along_one_axis_at_298_K_Å": {"Ba": 0.107, "Cu": 0.126, "Zn": 0.115, "O": 0.115, "Se": 0.104}, "rms_displacement_along_one_axis_at_0_K_Å": {"Ba": 0.04, "Cu": 0.053, "Zn": 0.049, "O": 0.063, "Se": 0.045}, "rms_displacement_by_axis_at_298_K_Å": {"Ba": {"c": 0.122, "perpendicular to c": 0.099}, "Cu": {"c": 0.115, "perpendicular to c": 0.132}, "Zn": {"c": 0.109, "perpendicular to c": 0.117}, "O": {"c": 0.116, "perpendicular to c": 0.114}, "Se": {"c": 0.112, "perpendicular to c": 0.1}}}, "structure": {"cell": {"a": 4.144, "c": 12.149}, "sites": [["Ba", "1a", 0, 0, 0], ["Ba", "1b", "1/3", "2/3", 0.4928], ["Cu", "1c", "2/3", "1/3", 0.2219], ["Zn", "1c", "2/3", "1/3", 0.7163], ["O", "1c", "2/3", "1/3", 0.0667], ["O", "1c", "2/3", "1/3", 0.5608], ["Se", "1a", 0, 0, 0.2803], ["Se", "1b", "1/3", "2/3", 0.788]], "relaxed_in": "r²SCAN", "starting_structure": "a calculated one from the Open Quantum Materials Database"}, "ground_state": {"method": "r²SCAN", "program": "dft", "energy_above_hull_meV_per_atom": 95, "magnetic_order": "ferromagnetic", "kind_of_order_is_decided_in_this_method": false}, "notes_on_the_results": {"notes": ["The zone's boundary is listed only where a wave doubles the cell. The softest mode there has 48% of its kinetic energy on Ba, 25% on Se and 21% on Zn, and moves the atoms mostly perpendicular to c.", "The forces are those of its calculated ferromagnetic order at 0 K.", "The remaining notes are on the crystal's structure and ground state.", "The magnetic order is undecided, since the lowest states are too close to rank with confidence."]}, "run_times": {"this_property": ["r²SCAN single point, 66 runs (spin-polarised): from 20 s (8 atoms, 576 k-points) to 6.2 min (16 atoms, 648 k-points) on 16 vCPUs, summing to 2.0 h.", "phonopy, phonon spectrum and thermal properties from given force constants (8 atoms): 2 s on 4 vCPUs (AMD EPYC).", "phonopy, phonon density of states from given force constants (8 atoms): 2 s on 4 vCPUs (AMD EPYC).", "phonopy, phonon dispersion from given force constants (8 atoms): 2 s on 4 vCPUs (AMD EPYC).", "Together these used 32 vCPU-hours."]}}